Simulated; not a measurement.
{"formula": "Pb2SiS4", "space_group": "P2_1/c", "property": "band gap", "method": {"name": "HSE06, without phonons or spin–orbit coupling, but for the values that name the coupling", "program": "dft", "known_error": "In our tests on 56 compounds of Tl, Pb or Bi, HSE06 without spin–orbit coupling missed the measured gap by 0.5 eV on average, and was usually too wide."}, "notes": ["HSE06's band edges were sought on its k-mesh, at points where the ground state's bands lie at or near their edges, and where its own levels pointed to a narrower gap. So a place that symmetry doesn't fix is usually taken from those bands, and is only rough.", "The change that spin–orbit coupling makes to the gap is from HSE06 made self-consistent with it.", "In our tests on 16 gaps under 4 eV, HSE06 with the coupling was 0.2 eV narrower than measured on average, and it can be 1 eV narrower in an ionic crystal.", "Coordinates of k are in the reciprocal axes of the conventional cell."], "caution": "The crystal's structure or ground state is in some doubt; see the notes after the results.", "structure": {"cell": {"a": 6.637, "b": 6.823, "c": 16.862, "beta": 108.56}, "sites": [["Pb", "4e", 0.2436, 0.2949, 0.0215], ["Pb", "4e", 0.2641, 0.1739, 0.7897], ["Si", "4e", 0.2103, 0.7419, 0.3977], ["S", "4e", -0.0056, 0.489, 0.1396], ["S", "4e", -0.0153, 0.5099, 0.6243], ["S", "4e", 0.3807, 0.7221, 0.0273], ["S", "4e", 0.42, 0.7161, 0.3251]], "relaxed_in": "r²SCAN", "starting_structure": "a measured one from the Crystallography Open Database"}, "values": {"band_gap_eV": 2.97, "gap_type": "indirect", "valence_top_at": "near k = (0.33, 0, −0.33)", "conduction_bottom_at": "zone-boundary point k = (0.5, 0, 0)", "least_direct_gap_eV": 3.0, "least_direct_gap_at": "zone-boundary point k = (0.5, 0, 0)", "band_gap_with_spin_orbit_eV": 2.49, "gap_type_with_spin_orbit": "indirect, but nearly direct", "least_direct_gap_with_spin_orbit_eV": 2.51}, "ground_state": {"method": "r²SCAN", "program": "dft", "energy_above_hull_meV_per_atom": 5, "band_gap_eV": 2.53, "band_gap_with_spin_orbit_eV": 2.07, "magnetic_order": "none"}, "notes_on_the_results": {"notes": ["At their nearest, the two edges' k-points lie 0.24 Å⁻¹ apart.", "The remaining notes are on the crystal's structure and ground state.", "Its volume ends 6% larger than in the measured structure from which it began, which is beyond the usual error.", "The crystal lies 5 meV per atom above another structure of this formula, one built by analogy with a form of Pb₂SiSe₄, in space group P2_1/c too but with its atoms arranged differently."]}, "run_times": {"this_property": ["HSE06 single point with band energies (28 atoms, 18 k-points, bands at 7 k-points): 56 s on 32 vCPUs (AMD EPYC).", "HSE06 single point with band energies (28 atoms, 9 k-points, bands at 3 k-points): 38 s on 16 vCPUs (AMD EPYC).", "HSE06+SOC single point with band energies (28 atoms, 9 k-points, bands at 3 k-points): 4.0 min on 32 vCPUs (AMD EPYC).", "Together these used 2.8 vCPU-hours."]}}